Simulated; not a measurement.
{"formula": "Ca2MnRh2", "space_group": "C2/c", "property": "relaxed structure and formation energy", "method": {"name": "r²SCAN", "program": "dft", "known_error": "On magnetic metals in our tests, it missed measured formation enthalpies by 0.08 eV per atom and volumes by 2% on average. Its competing phases and elements may have used any of our builds. Put on one zero, their energies agreed within 0.13 meV per atom in nine of ten, but about one magnetic run in fifty ended in another state."}, "notes": ["A learned potential took the relaxation's first steps, and DFT finished it. No distortion of lower symmetry was looked for, except any that an order of spins or orbitals brings, so the crystal may be unstable against one.", "The hull is built from a list of measured and predicted phases of these elements, in the same method. Most of those were relaxed by a learned potential and then loosely by DFT, which in a few left the potential's cell as it was.", "In our tests the cohesive energies of 22 transition metals missed by 0.4 eV per atom on average, and a compound carries its elements' errors in proportion.", "The states at the Fermi level are averaged over about 0.1 eV.", "The formation energy is relative to fcc Ca, antiferromagnetic δ-Mn (lower in r²SCAN than its usual form) and fcc Rh.", "r²SCAN can give a metal moments that are too large, or that the real one lacks, and can choose the wrong order."], "structure": {"cell": {"a": 9.851, "b": 5.675, "c": 7.651, "beta": 102.74}, "sites": [["Ca", "8f", 0.1488, 0.1349, 0.1466], ["Mn", "4e", 0, 0.5984, 0.25], ["Rh", "8f", 0.1327, 0.3562, 0.5041]], "relaxed_in": "r²SCAN", "before_relaxation": {"source": "a calculated one from the Alexandria database", "space_group": "C2/c", "cell": {"a": 9.839, "b": 5.675, "c": 7.726, "beta": 102.44}, "sites": [["Ca", "8f", 0.1482, 0.1341, 0.1467], ["Mn", "4e", 0, 0.607, 0.25], ["Rh", "8f", 0.1321, 0.3646, 0.503]]}}, "values": {"formation_energy_eV_per_atom": -0.412, "energy_above_hull_meV_per_atom": 0, "cohesive_energy_eV_per_atom": 4.07, "band_gap_eV": 0.0, "states_at_fermi_level_per_eV_per_atom": 0.42, "unenhanced_sommerfeld_coefficient_mJ_per_K2_per_mol_of_atoms": 0.99, "density_g_per_cm3": 5.43, "volume_Å3_per_atom": 20.86, "magnetic_order": "antiferromagnetic", "kind_of_order_is_decided_in_this_method": true, "net_moment_μB_per_formula_unit": 0.0, "dimensions_of_bonding": 3, "is_polar": false, "nearest_neighbours_Å": {"Mn–Rh": 2.5, "Ca–Rh": 2.98}, "neighbours": {"Ca": "6 Rh at 2.98 to 3.09 Å, 4 Mn at 3.19 to 3.54 Å and 5 Ca (1 at 3.56 and 4 at 3.62 Å)", "Mn": "4 Rh (2 at 2.50 and 2 at 2.53 Å) and 8 Ca at 3.19 to 3.54 Å", "Rh": "2 Mn at 2.50 and 2.53 Å, 2 Rh at 2.62 and 3.07 Å and 6 Ca at 2.98 to 3.09 Å"}, "shortest_distances_of_other_pairs_Å": {"Mn–Mn": 3.99}, "lowest_mixture_of_other_formulas": [{"formula": "Ca2MnRh3", "space_group": "R-3m", "share_of_atoms": 0.494, "formation_energy_eV_per_atom": -0.449, "structure_is_by_analogy": true}, {"formula": "Ca5Rh2", "space_group": "C2/c", "share_of_atoms": 0.329, "formation_energy_eV_per_atom": -0.333, "structure_is_from": "Alexandria"}, {"formula": "Mn2Rh", "space_group": "Cmcm", "share_of_atoms": 0.176, "formation_energy_eV_per_atom": -0.39, "structure_is_from": "Alexandria"}], "energy_above_that_mixture_meV_per_atom": -11}, "notes_on_the_results": {"notes": ["Another structure of this formula, one from Alexandria in space group Immm, lies 4 meV per atom above the crystal, which counts as a tie, and has nearly the same volume."]}, "run_times": {"relaxation_and_ground_state": ["The learned potential PET-OMat, first guess at the structure, which DFT may not use (10 atoms): 12 s on 4 vCPUs (AMD EPYC).", "r²SCAN single point (10 atoms, 48 k-points, spin-polarised): 16 s on 4 vCPUs (Intel Xeon).", "r²SCAN single point, 14 runs (spin-polarised): from 9 s (10 atoms, 240 k-points, light settings) to 75 s (10 atoms, 450 k-points) on 16 vCPUs, summing to 8.7 min.", "r²SCAN relaxation, 2 runs (10 atoms, spin-polarised, 5 steps): 13 s (192 k-points) and 38 s (200 k-points) on 16 vCPUs.", "r²SCAN single point with band energies (10 atoms, 450 k-points, bands at 297 k-points, spin-polarised): 2.6 min on 16 vCPUs (Intel Xeon).", "Together these used 3.3 vCPU-hours."]}}